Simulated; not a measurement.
{"formula": "BaBiGaO4", "space_group": "P2_1/m", "property": "effective masses", "method": {"name": "r²SCAN without spin–orbit coupling or phonons, as the bare bands' conductivity masses, averaged over each edge's carriers at 300 K", "program": "The DFT code and BoltzTraP2 26.3.1", "known_error": "We have no test on bands as narrow as its holes', whose masses depend strongly on the functional, and whose real carriers often hop as small polarons, while in our tests the electrons' masses of 12 semiconductors were 8% off HSE06's."}, "notes": ["A carrier's mass is the harmonic mean over directions.", "The distance to the next band is the least at one k-point, among the states within 0.1 eV of the edge.", "Spin–orbit coupling on its heavy atoms can change the masses markedly.", "Coordinates of k are in the reciprocal axes of the conventional cell.", "The remaining notes are on the crystal's structure and ground state.", "With spin–orbit coupling a gap in r²SCAN is usually too narrow, so it needn't be nearer the real one than the gap without."], "structure": {"cell": {"a": 6.38, "b": 5.848, "c": 7.489, "beta": 115.08}, "sites": [["Ba", "2e", 0.2052, 0.25, 0.4677], ["Bi", "2e", 0.3069, 0.25, 0.0352], ["Ga", "2e", 0.78, 0.25, 0.7963], ["O", "2e", 0.9565, 0.25, 0.6596], ["O", "2e", 0.9906, 0.25, 0.061], ["O", "4f", 0.4229, 0.5044, 0.2578]], "relaxed_in": "r²SCAN", "starting_structure": "a calculated one from the Alexandria database"}, "values": {"electron_mass_mₑ": 1.0, "electron_masses_by_direction_mₑ": {"along a": 0.55, "along b": 0.98, "normal to the ab plane": 28}, "electron_density_of_states_mass_mₑ": 3.1, "effective_density_of_conduction_states_at_300_K_per_cm3": 1.4e+20, "conduction_bottom_at": "near k = (0.5, 0.36, −0.47)", "distance_to_the_next_conduction_band_eV": 0.0, "hole_mass_mₑ": 10, "hole_masses_by_direction_mₑ": {"at 2° from [10−1]": 7.0, "along b": 9.6, "at 12° from [101]": 24}, "hole_density_of_states_mass_mₑ": 17, "effective_density_of_valence_states_at_300_K_per_cm3": 1.8e+21, "valence_top_at": "near k = (0.3, 0, −0.26)", "distance_to_the_next_valence_band_eV": 0.0}, "ground_state": {"method": "r²SCAN", "program": "dft", "energy_above_hull_meV_per_atom": 70, "magnetic_order": "none"}, "notes_on_the_results": {"notes": ["The remaining notes are on the crystal's structure and ground state.", "Without spin–orbit coupling, a wide gap in r²SCAN of an oxide of Bi is typically within about 10% of the measured edge of absorption."]}, "run_times": {"this_property": ["r²SCAN single point with band energies, 5 runs (14 atoms, 36 k-points): from 8 s (bands at 70 k-points) to 21 s (bands at 320 k-points) on 16 vCPUs (AMD EPYC), summing to 81 s.", "r²SCAN single point with band energies, 2 runs (14 atoms, 36 k-points): 11 s (bands at 2 k-points) and 18 s (bands at 39 k-points) on 4 vCPUs (AMD EPYC).", "BoltzTraP2, band interpolation and Boltzmann transport (14 atoms, 6 bands, 617 irreducible k-points): 40 s on 4 vCPUs (AMD EPYC).", "Together these used 26 vCPU-minutes."]}}